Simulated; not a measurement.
{"formula": "KGaSnSe4", "space_group": "I222", "property": "relaxed structure and ground state", "method": {"name": "vdW-DF2", "program": "VASP 6.6.1", "in_general": "The crystal is relaxed with density functional theory in VASP, a plane-wave PAW code, using vdW-DF2, a nonlocal van der Waals functional, with spin. DFT starts from a learned potential's guess (PET-MAD or PET-OMat) where that lies near the starting structure, and from the starting structure too where the guess goes far. A few collinear magnetic orders are tried wherever a moment survives, and the relaxation keeps the starting symmetry unless such an order lowers it. All this is at 0 K, for perfectly ordered crystals, without zero-point energy, spin–orbit coupling or a Hubbard U. VASP gives the energies, forces and stresses, and our own optimiser moves the atoms and the cell, with the stress corrected for the finite cutoff.", "caveats": ["The real crystal is tetragonal, of the TlSe type, with Ga and Sn mixed on one site and half its K sites empty. This is an ordered model of it, in I222."]}, "structure": {"cell": {"a": 6.732, "b": 8.462, "c": 8.454}, "sites": [["K", "2a", 0, 0, 0], ["Ga", "2c", 0, 0, 0.5], ["Sn", "2d", 0, 0.5, 0], ["Se", "8k", 0.2377, 0.1665, 0.6609]], "relaxed_in": "vdW-DF2", "starting_structure": "a guess, made by ordering the partly filled sites of an entry of the Crystallography Open Database", "before_relaxation": {"space_group": "I222", "cell": {"a": 6.403, "b": 8.186, "c": 8.186}, "sites": [["K", "2a", 0, 0, 0], ["Ga", "2c", 0, 0, 0.5], ["Sn", "2d", 0, 0.5, 0], ["Se", "8k", 0.235, 0.1625, 0.6625]]}}, "values": {"volume_Å3_per_atom": 34.4, "density_g_per_cm3": 3.75, "formation_energy_eV_per_atom": -0.69, "band_gap_eV": 1.18, "least_direct_gap_eV": 1.18, "magnetic_order": "none"}, "notes_on_the_results": {"notes": ["Relaxed KGaSnSe₄: space group I222, 7 atoms in the primitive cell, 34.40 Å³ per atom, 3.75 g/cm³", "Neighbours: K has 8 Se (4 at 3.57 and 4 at 3.60 Å). Ga has 4 Se at 2.53 Å [GaSe₄ tetrahedron, angles 101 to 115°]. Sn has 4 Se at 2.64 Å [SnSe₄ tetrahedron, angles 96 to 118°]. Se has 1 Ga at 2.53 Å, 1 Sn at 2.64 Å (Ga–Se–Sn 81°) and 2 K at 3.57 and 3.60 Å. The shortest Ga–Sn distance is 3.37 Å.", "Formation energy: −0.690 eV per atom, from bcc K (space group Im-3m), α-Ga (space group Cmce), grey Sn (space group Fd-3m) and trigonal Se (space group P3_121).", "Magnetism: no moments survive from a start with parallel spins.", "Band gap (vdW-DF2): 1.18 eV, direct, at the zone-boundary point k = (0, 1, 0). Here k is in the reciprocal axes of the conventional cell."]}, "run_times": {"this_calculation": ["The learned potential PET-MAD, first guess at the structure, which DFT may not use (7 atoms): 12 s on 4 vCPUs (AMD EPYC).", "VASP, vdW-DF2 single point, 2 runs (7 atoms): 38 s (96 k-points) and 99 s (3×3×3 k-mesh, spin-polarised, light settings) on 16 vCPUs (AMD EPYC).", "The learned potential PET-OMat, finite-difference Hessian to precondition DFT's relaxation (7 atoms): 10 s on 4 vCPUs (AMD EPYC).", "VASP, vdW-DF2 relaxation (7 atoms, 3×3×3 k-mesh, 3 steps): 61 s on 16 vCPUs (AMD EPYC).", "VASP, vdW-DF2 single point with band energies (7 atoms, 45 k-points, bands at 65 k-points): 78 s on 16 vCPUs (AMD EPYC).", "Together these used 75 vCPU-minutes."]}}